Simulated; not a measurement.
{"formula": "TaNi2", "space_group": "I4/mmm", "property": "electron–phonon coupling and superconductivity", "method": {"name": "Harmonic phonons and their coupling to the electrons by linear response in r²SCAN, without spin–orbit coupling, and then the isotropic Eliashberg equations, with an assumed μ* of 0.13, the conventional value (arXiv:cond-mat/9604124), which we take at the phonons' root mean square energy", "program": "dft", "known_error": "In our tests on 39 superconductors it gave 0.3 to 5.5 times the measured transition temperature, and typically 1.3 times, on 20 its λ was typically 1.5 times the value inferred from experiment, and a few metals that hardly superconduct, or don't, got transitions of up to 12 K."}, "notes": ["The mesh of phonons stands for a supercell 12 Å wide. The electrons' smearing of 0.4 eV, with which the phonons were calculated, can hide a weak charge-density wave. For the sums over the Fermi surface, the phonons and their coupling were interpolated onto a much denser mesh.", "Spin–orbit coupling is left out, which may matter with Ta.", "A transition temperature of zero means that none was found down to 0.1 K."], "values": {"electron_phonon_coupling_lambda": 0.31, "lambda_by_the_element_that_moves": {"Ta": 0.12, "Ni": 0.2}, "three_lowest_branches_share_of_lambda_percent": 49, "most_strongly_coupled_share_of_the_zone_that_gives_half_of_lambda_percent": 37, "superconducting_temperature_K": 0.0, "superconducting_temperature_at_other_mu_star_K": {"0.10": 0.11, "0.16": 0}, "superconducting_temperature_anisotropic_K": 0.0, "sommerfeld_coefficient_with_phonon_enhancement_mJ_per_K2_per_mol_of_formula_units": 3.6, "states_of_both_spins_at_fermi_level_per_eV_per_atom": 0.39, "plasma_energy_eV": 4.3, "root_mean_square_fermi_speed_1e6_m_per_s": 0.48, "coupling_weighted_logarithmic_mean_phonon_energy_meV": 15, "coupling_weighted_root_mean_square_phonon_energy_meV": 18, "lambda_times_mean_square_phonon_energy_meV2": 110, "phonon_energy_below_which_half_of_lambda_lies_meV": 18, "highest_phonon_energy_meV": 34}, "structure": {"cell": {"a": 3.145, "c": 7.827}, "sites": [["Ta", "2a", 0, 0, 0], ["Ni", "4e", 0, 0, 0.3336]], "relaxed_in": "r²SCAN", "starting_structure": "a measured one from the Crystallography Open Database"}, "ground_state": {"method": "r²SCAN", "program": "dft", "energy_above_hull_meV_per_atom": 4, "magnetic_order": "none"}, "notes_on_the_results": {"notes": ["With an eighth of the points on the mesh for the Fermi surface, λ comes out within 1%. The full mesh's density of states is within 3% of the converged one. The phonons' own mesh wasn't refined. At q = (0.5, 0, 0.5) in the reciprocal axes of the cell that is given, where a distortion would double the primitive cell, the phonons are merely interpolated, so an instability there could be missed."]}, "run_times": {"this_property": ["r²SCAN single point (3 atoms, 200 k-points): 3 s on 4 vCPUs (Intel Xeon 6975P-C).", "r²SCAN relaxation, 2 runs (3 atoms, 4 steps): 11 s (972 k-points) and 22 s (5,400 k-points) on 4 vCPUs.", "r²SCAN DFPT electron–phonon coupling with its ground state, Boltzmann resistivity and Eliashberg equations (3 atoms, 864 k-points, 32-point q-mesh, 16,384-point fine k- and q-mesh): 20 min on 16 vCPUs (AMD EPYC).", "Together these used 5.5 vCPU-hours."]}}